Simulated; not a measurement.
{"formula": "YCrO4", "space_group": "P2_1/c", "property": "magnetic ground state among collinear orders", "method": {"name": "r²SCAN+U (U = 1 eV on Cr)", "program": "dft", "known_error": "On oxides and halides with a U in our tests, it told rightly whether a magnet has a net moment or is an antiferromagnet in 158 of 184, missed measured ordered moments by 0.3 μB on average, and gave an order to 10 of 11 that really have none. Its competing phases and elements may have used any of our builds. Put on one zero, their energies agreed within 0.13 meV per atom in nine of ten, but about one magnetic run in fifty ended in another state."}, "notes": ["The moments are spins alone, and a site's is that within a sphere whose radius is about 0.4 of its atom's shortest bond."], "caution": "Some of these results are doubtful; see the notes after them.", "structure": {"cell": {"a": 6.537, "b": 6.941, "c": 7.992, "beta": 125.89}, "sites": [["Y", "4e", 0.1909, 0.1484, 0.2778], ["Cr", "4e", 0.3117, 0.6616, 0.1992], ["O", "4e", 0.1153, 0.6489, 0.6], ["O", "4e", 0.1622, 0.0071, 0.748], ["O", "4e", 0.356, 0.6068, 0.0163], ["O", "4e", 0.3804, 0.2071, 0.1071]], "relaxed_in": "r²SCAN+U (U = 1 eV on Cr)", "starting_structure": "a guess, made by putting other elements into another crystal's structure, and relaxing or resizing it with learned potentials"}, "values": {"magnetic_order": "ferromagnetic", "kind_of_order_is_decided_in_this_method": true, "net_moment_μB_per_formula_unit": 1.0, "magnetisation_T": 0.16, "site_moments_μB": {"Cr": 0.78}, "list_of_orders": [{"order": "parallel spins", "energy_meV_per_magnetic_atom": 0}, {"order": "spins opposed in none of the Cr–Cr pairs at 4.05 Å, all at 4.07 Å and none at 4.51 Å", "energy_meV_per_magnetic_atom": 1.3}, {"order": "spins opposed in all of the Cr–Cr pairs at 4.05 Å, all at 4.07 Å and all at 4.51 Å", "energy_meV_per_magnetic_atom": 2.0}, {"order": "spins opposed in half of the Cr–Cr pairs at 4.05 Å, half at 4.07 Å and half at 4.51 Å", "energy_meV_per_magnetic_atom": 2.4}]}, "ground_state": {"method": "r²SCAN+U", "program": "dft", "energy_above_hull_meV_per_atom": 59}, "notes_on_the_results": {"notes": ["By their coarse meshes of k-points, the list's energies can be several meV off.", "The crystal lies 59 meV per atom above another structure of this formula, a measured one (COD 1008143) in space group I4_1/amd.", "This is the lowest state found from 15 collinear starts. The list's distances and energies, per Cr, are from rougher runs with fewer k-points, on the structure relaxed from parallel spins. With the full k-points, and relaxed only where that promised a gain, the best other state lies 1.3 meV per Cr higher. The list leaves out further states, from +2.5 up.", "The electrons with a U may settle in several states, and this is the lowest that a search found in this cell.", "In our tests on oxides of tetravalent or pentavalent Cr, so narrow a gap in r²SCAN with a U was typically a quarter of HSE06's. So it may be several times too narrow, though the only one that we could set against measurement was too wide."]}}